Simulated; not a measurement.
{"formula": "C15H14N2O", "space_group": "P-1", "property": "spin–orbit splittings at the band edges", "method": {"name": "r²SCAN with spin–orbit coupling", "program": "dft", "known_error": "In our tests on 11 semiconductors with no atom heavier than tellurium, r²SCAN's split-off energies were typically 5% under the measured ones (in Carrier and Wei, arXiv:cond-mat/0403409), while its gaps are usually too narrow, and its spin splittings have had only one test against measurement (Sakano et al., arXiv:1205.3005)."}, "notes": ["The bands, and so the gap, were made self-consistent with spin–orbit coupling, with no atom moved.", "The crystal has an inversion, which with time reversal keeps every level twofold, so no band's spins are split.", "Coordinates of k are in the reciprocal axes of the conventional cell.", "The remaining notes are on the crystal's structure and ground state.", "In a crystal of molecules, the gap in r²SCAN+rVV10 was typically 35 to 45% narrower than by G₀W₀ in our tests."], "values": {"r²SCAN_gap_without_the_coupling_eV": 4.1, "r²SCAN_gap_with_the_coupling_eV": 4.1, "valence_top_at": "zone-boundary point k = (0, 0, 0.5)", "conduction_bottom_at": "zone-boundary point k = (0, 0, 0.5)", "valence_spin_splitting_meV": 0, "valence_spin_splitting_coefficient_α_eV_Å": 0, "conduction_spin_splitting_meV": 0, "conduction_spin_splitting_coefficient_α_eV_Å": 0}, "structure": {"cell": {"a": 6.233, "b": 8.533, "c": 11.063, "alpha": 87.14, "beta": 76.85, "gamma": 83}, "sites": [["C", "2i", 0.0228, 0.4398, 0.2162], ["C", "2i", 0.0216, 0.6439, 0.6521], ["C", "2i", 0.0362, 0.2442, 0.0507], ["C", "2i", 0.0522, 0.8171, 0.652], ["C", "2i", 0.0946, 0.1398, 0.6449], ["C", "2i", 0.1148, 0.911, 0.3345], ["C", "2i", 0.1347, 0.0715, 0.331], ["C", "2i", 0.1468, 0.3384, 0.1099], ["C", "2i", 0.1525, 0.1503, 0.9525], ["C", "2i", 0.2608, 0.8693, 0.6331], ["C", "2i", 0.2818, 0.0301, 0.6294], ["C", "2i", 0.3359, 0.4804, 0.6758], ["C", "2i", 0.3762, 0.3363, 0.0702], ["C", "2i", 0.3811, 0.1485, 0.9135], ["C", "2i", 0.4927, 0.2417, 0.9723], ["H", "2i", 0.0652, 0.0793, 0.9055], ["H", "2i", 0.1172, 0.5388, 0.222], ["H", "2i", 0.1165, 0.3688, 0.3911], ["H", "2i", 0.1115, 0.265, 0.6383], ["H", "2i", 0.1416, 0.755, 0.9173], ["H", "2i", 0.2603, 0.8246, 0.3238], ["H", "2i", 0.2312, 0.4242, 0.8598], ["H", "2i", 0.2973, 0.112, 0.3168], ["H", "2i", 0.3074, 0.5721, 0.503], ["H", "2i", 0.3296, 0.758, 0.06], ["H", "2i", 0.4084, 0.7843, 0.6173], ["H", "2i", 0.4447, 0.0704, 0.6116], ["H", "2i", 0.463, 0.4101, 0.1157], ["H", "2i", 0.4716, 0.0754, 0.8372], ["O", "2i", 0.4734, 0.5884, 0.347], ["N", "2i", 0.2035, 0.503, 0.7921], ["N", "2i", 0.2213, 0.5464, 0.5912]], "relaxed_in": "r²SCAN+rVV10", "starting_structure": "a measured one from the Crystallography Open Database"}, "ground_state": {"method": "r²SCAN+rVV10", "program": "dft", "energy_above_hull_meV_per_atom": 150, "magnetic_order": "none"}, "notes_on_the_results": {"notes": ["Without the coupling, neither edge is a threefold level that lies clear of the other bands, so no split-off energy is given."]}, "run_times": {"this_property": ["r²SCAN single point, 2 runs (64 atoms): 8 s (24 k-points) and 16 s (72 k-points) on 16 vCPUs (AMD EPYC).", "r²SCAN single point with band energies, 3 runs (64 atoms, 24 k-points): from 8 s (bands at 24 k-points) to 46 s (bands at 105 k-points) on 16 vCPUs, summing to 63 s.", "r²SCAN+SOC single point with band energies (64 atoms, 24 k-points, with a search for the band edges over many further k-points): 25 s on 16 vCPUs (AMD EPYC).", "Together these used 30 vCPU-minutes."]}}